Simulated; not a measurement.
{"property": "capture of carriers at a defect's level", "host": "4H-SiC", "formula": "SiC", "space_group": "P6_3mc", "defect": "Al on a site of Si next to B on a site of C", "symbol": "Al_Si–B_C", "level": "(-1/-2)", "lies_on": "the hexagonal site of Si and the quasi-cubic site of C", "series": ["Capture at the levels of Al_Si–B_C in 4H-SiC", "Capture at the (-1/-2) level of Al_Si in 4H-SiC, alone and with a neighbouring defect", "Capture at the (-1/-2) level of B_C in 4H-SiC, alone and with a neighbouring defect"], "method": "Every value is calculated by DFT, and not measured, in our plane-wave PAW DFT code. Each is under its method's name: the screened hybrid HSE06; DD-r²SCAN, which is r²SCAN with a share of 1/ε∞ = 0.151 of unscreened exact exchange; the middle-range hybrid HISS; or plain r²SCAN, whose gap is too narrow. The cell has 160 sites, on r²SCAN's lattice, with a shifted 2×2×2 k-mesh and smooth cutoffs centred on 390 eV (HSE06, DD-r²SCAN, HISS and r²SCAN). Each charge's start came from a search of many sites, shapes and spins in r²SCAN and HSE06, on an earlier build. HSE06 relaxed those starts. To find two states that a downhill path joins, one charge's structure is then given the other charge and relaxed. Each method relaxed both states at those spins, and followed each along the line through the minima, with closed shells kept unpolarised. Lower electronic states were searched for at both minima's structures, and not at the other points. The points take a looser SCF tolerance than the default, which moved a test's energy by under 0.2 meV. Where the carrier leaves its orbital on the defect, the difference of the two curves is extended as a straight line. Levels have Kumagai and Oba's correction (Phys. Rev. B 89, 195205), and count from that method's own band edges. The ions beyond the cell are added, as a second vibration that a point charge displaces, to the relaxation energies, Huang–Rhys factors, light, barriers and cross-sections. Cross-sections follow Alkauskas, Yan and Van de Walle (Phys. Rev. B 90, 075202), on each method's anharmonic curves. All take HSE06's electron–phonon coupling with the bands within 26 meV of the edge, uncorrected for the cell's charge, and a point charge's Sommerfeld factor at HSE06's harmonic mean mass. That analysis is by our own code. There is no spin–orbit coupling, dispersion term, vibrational entropy or narrowing of the gap by vibrations.", "lab_check": {"result": "This kind missed most of the marks that were set before it was compared with measurements. Only its levels passed. The figures are HSE06's, mostly for Si, Ge and GaN, and no gate oxide or silicon nitride was checked.", "levels": "Passed in HSE06 and DD-r²SCAN, and missed in the other two. 55 of 57 were found, and missed by 0.13 eV on average (10% of the gap), and by up to 0.67. DD-r²SCAN's missed by 0.13, HISS's by 0.18 and r²SCAN's by 0.28. Differences within a host missed by 0.14 eV, which is 90% of their mean size, though those over 0.2 eV had the right sign in 93% of pairs. The only three in oxides (Ga₂O₃ and ZnO) were all about 0.4 eV too shallow (34 to 71% of their depth). HSE06's gaps of GaN and AlN are 8% too narrow, and the other hybrids' 5 to 16% too wide. Oxides' gaps may be further off.", "relaxation_energies": "Missed. 20 were too large by 0.17 eV on average (53% of the measured mean), as an offset and not a factor, and the other hybrids' were larger still. In GaN about 0.07 eV of that comes from how the measured ones are defined. Changes within a host were good to 28%, and those over 0.1 eV had the right sign in 96% of pairs. Ten phonon energies were 37% too low, largely as they leave out the ions beyond the cell.", "light": "Missed. All 16 energies were too low, by 0.45 eV on average (17%; DD-r²SCAN's missed by 12% and HISS's by 11%) and by up to 1.3 in ZnO, though changes over 0.2 eV within a host all had the right sign. Ten widths in GaN were within 11% on average, but their order was unreliable.", "cross_sections": "Missed badly. 30 of 44 got a value. The 16 that release under three times their relaxation energy were off by a median factor of 10, and by up to 10⁵. The other 14 were off by a median factor of about 6,000, and by up to 10¹⁰ or more, nearly all too low, as were all 7 at attractive centres.", "barriers": "Missed. The cross-sections' own had a value for only 11, which missed by 0.02 eV on average, or as much as their size. Of the 16 classical barriers on the curves, 8 were under 0.1 eV, and the rest were 0.12 to 2.3 eV. So a high barrier or a small cross-section here doesn't show that the real capture is slow."}, "known_error": "A random sample, of 69 levels of 25 defects, was repeated in HSE06 in a cell about twice as large, at one k-point. In gaps over 2 eV the levels moved by 0.3% of the gap on average, the relaxation energies by 1.5% of their mean and the barriers by 5% of theirs. In narrower gaps those were 1.3%, 7% and 27%, the last mostly in a few cases. Cross-sections typically moved under twofold, but at worst by over 10⁵ (in Ge). By the later, fuller set of those repeats, about one in nine distances between the minima, and one in seven Huang–Rhys factors, moved by 10% or more. Searching 26 crossings in all coordinates changed their barriers by about 20% of their mean, and lowered 5 by over 0.1 eV. In a small cell, VASP's HSE06 repeated 172 sums of the two relaxation energies to 0.3% of their mean in the wider gaps, and to 0.5% in the narrower. In one more it ended in another electronic state, and was 55% higher. A barrier that rests on an extended curve is rough. Searching 61 defects again, with three times the random moves, found a lower state at 7 of their 183 stable charges (4%).", "definitions": "Q is the mass-weighted distance along the straight line from the higher charge's minimum (x = 0) to the lower's (x = 1). A charge's relaxation energy is its energy at the other's structure above its own minimum. Its phonon energy is from the cell's curvature along Q about that minimum, and its Huang–Rhys factor counts the phonons in its relaxation. A barrier on the curves is the least classical energy at which the two states meet, with the carrier at its band's edge. Tunnelling or a crossing off the line can make a real activation energy far lower, and a repulsive centre's field adds to it. Marcus's is (released − λ)²/4λ, for the mean relaxation energy λ, where the two are within twofold. A capture is inverted if it releases more than the final charge's relaxation energy. Light's energies are vertical ones, between the level and that band's edge. They're given where they lie in the gap and both charges keep the carrier on the defect, and don't show that it glows. A width is at half height, for a Gaussian. It takes one vibration along the line for all those in the cell, and so is narrower than they would give wherever soft and stiff ones both take part. A cross-section is for direct capture by many phonons alone, into one final structure, and is the coefficient over √(3kT/m), with the density-of-states mass. It leaves out capture through excited or hydrogen-like states, other vibrations, Auger capture and light, so a real one can be far larger. The carrier is taken to be in its band, though many oxides trap holes by themselves. A host's atom between the sites, with an empty site beside it, has sometimes just swung aside by about 1 Å, with its bonds whole. A small v is a vacancy.", "notes_with_values_in_HSE06_unless_they_name_another_method": ["Some of these results are doubtful; see the notes after them."], "band_gap_eV": {"HSE06": 3.14, "DD-r²SCAN": 3.5, "HISS": 3.68, "r²SCAN": 2.61}, "level_above_valence_band_eV": {"HSE06": 1.95, "DD-r²SCAN": 2.13, "HISS": 2.31, "r²SCAN": 1.61}, "distance_between_the_minima_u½Å": {"HSE06": 0.83, "DD-r²SCAN": 0.84, "HISS": 0.86, "r²SCAN": 0.81}, "longest_move_of_an_atom_Å": {"HSE06": 0.08, "DD-r²SCAN": 0.08, "HISS": 0.08, "r²SCAN": 0.08}, "part_of_each_relaxation_energy_from_ions_beyond_the_cell_eV": 0.09, "states": [{"charge": -1, "net_spin_μB": 1, "structure_in_HSE06": "One B lies on a 4-fold site of C, with 3 Si at 1.91 Å and 1 Al at 2.12 Å. One Al lies on a 4-fold site of Si, with 3 C at 1.96 Å and 1 B at 2.12 Å. Those two atoms are 2.12 Å apart.", "relaxation_energy_eV": {"HSE06": 0.43, "DD-r²SCAN": 0.45, "HISS": 0.49, "r²SCAN": 0.41}, "phonon_energy_meV": {"HSE06": 64, "DD-r²SCAN": 65, "HISS": 66, "r²SCAN": 63}, "Huang_Rhys_factor": {"HSE06": 6.1, "DD-r²SCAN": 6.3, "HISS": 6.7, "r²SCAN": 5.8}}, {"charge": -2, "net_spin_μB": 0, "structure_in_HSE06": "One B lies on a 4-fold site of C, with 3 Si at 1.87 to 1.88 Å and 1 Al at 1.99 Å. One Al lies on a 4-fold site of Si, with 1 B at 1.99 Å and 3 C at 1.99 to 2.00 Å. Those two atoms are 1.99 Å apart.", "relaxation_energy_eV": {"HSE06": 0.45, "DD-r²SCAN": 0.47, "HISS": 0.5, "r²SCAN": 0.43}, "phonon_energy_meV": {"HSE06": 68, "DD-r²SCAN": 69, "HISS": 71, "r²SCAN": 67}, "Huang_Rhys_factor": {"HSE06": 6.1, "DD-r²SCAN": 6.3, "HISS": 6.6, "r²SCAN": 5.8}}], "electron_capture": {"reaction": "Al_Si–B_C(-1) + e⁻ → Al_Si–B_C(-2)", "centre": "repulsive", "energy_released_eV": {"HSE06": 1.19, "DD-r²SCAN": 1.37, "HISS": 1.37, "r²SCAN": 0.99}, "Marcus's_barrier_eV": {"HSE06": 0.32, "DD-r²SCAN": 0.45, "HISS": 0.39, "r²SCAN": 0.2}, "emitted_light_eV": {"HSE06": 0.74, "DD-r²SCAN": 0.9, "HISS": 0.87, "r²SCAN": 0.56}, "its_width_at_0_K_eV": {"HSE06": 0.44, "DD-r²SCAN": 0.45, "HISS": 0.46, "r²SCAN": 0.43}, "absorbed_light_that_frees_the_carrier_eV": {"HSE06": 1.62, "DD-r²SCAN": 1.82, "HISS": 1.86, "r²SCAN": 1.4}, "direct_multiphonon_cross_section_at_300_K_cm²": {"HSE06": 2.8e-21, "DD-r²SCAN": 5e-22, "HISS": 9.4e-22, "r²SCAN": 1.5e-20}, "its_range_among_the_hybrids_in_decades": 0.7, "in_HSE06": {"coupling_eV_per_u½Å": 0.0038, "coupling_taken_at": "Al_Si–B_C(-2)", "Sommerfeld_factor_at_300_K": 0.014, "coefficient_at_300_K_cm³_per_s": 5.4e-14, "cross_section_cm²": {"150 K": 5.6e-22, "450 K": 8e-21}, "its_activation_energy_near_300_K_eV": 0.06}}, "hole_capture": {"reaction": "Al_Si–B_C(-2) + h⁺ → Al_Si–B_C(-1)", "centre": "attractive", "energy_released_eV": {"HSE06": 1.95, "DD-r²SCAN": 2.13, "HISS": 2.31, "r²SCAN": 1.61}, "barrier_rests_on_an_extended_curve_in": "HSE06, DD-r²SCAN, HISS and r²SCAN", "Marcus's_barrier_eV": {"HSE06": 1.3, "DD-r²SCAN": 1.52, "HISS": 1.66, "r²SCAN": 0.85}, "emitted_light_eV": {"HSE06": 1.52, "DD-r²SCAN": 1.68, "HISS": 1.82, "r²SCAN": 1.21}, "its_width_at_0_K_eV": {"HSE06": 0.42, "DD-r²SCAN": 0.43, "HISS": 0.45, "r²SCAN": 0.41}, "absorbed_light_that_frees_the_carrier_eV": {"HSE06": 2.4, "DD-r²SCAN": 2.6, "HISS": 2.81, "r²SCAN": 2.04}, "doubts_on_the_cross_section": "In HSE06 the capture releases over three times its relaxation energy, where one vibration gives far too little, and other routes usually take over. An attractive centre often captures much faster through its hydrogen-like states.", "direct_multiphonon_cross_section_at_300_K_cm²": {"HSE06": 1.1e-20, "DD-r²SCAN": 8.7e-22, "HISS": 2.4e-22, "r²SCAN": 1.3e-18}, "its_range_among_the_hybrids_in_decades": 1.7, "in_HSE06": {"coupling_eV_per_u½Å": 0.063, "coupling_taken_at": "Al_Si–B_C(-1)", "Sommerfeld_factor_at_300_K": 27.0, "coefficient_at_300_K_cm³_per_s": 1e-13, "cross_section_cm²": {"150 K": 1.3e-20, "450 K": 2.1e-20}, "its_activation_energy_near_300_K_eV": 0.02}}, "agreement_between_methods": {"the_level_lies": {"in the gap's upper half": "HSE06, DD-r²SCAN, HISS and r²SCAN"}, "the_lower_barrier_on_the_curves_is": {"the electron's": "HSE06, DD-r²SCAN, HISS and r²SCAN"}, "the_electron's_capture_is": {"inverted": "HSE06, DD-r²SCAN, HISS and r²SCAN"}, "the_hole's_capture_is": {"inverted": "HSE06, DD-r²SCAN, HISS and r²SCAN"}, "range_of_λ_among_the_hybrids_as_percent_of_its_mean": 12}, "atoms_in_HSE06": {"orbital_that_takes_the_carrier": "By Löwdin's projections at x = 0.5 and one k-point, which can make like atoms differ, it has 44% on B1 (mostly p) and 15% on Al1 (mostly p), and 3% on the half of the atoms that is furthest from the defect.", "bonds_and_near_distances_that_change_most_Å_from_-1_to_-2": ["B1–Al1 2.120 → 1.992", "Si2–B1 1.911 → 1.874", "Si1–B1 1.911 → 1.875", "Si3–B1 1.913 → 1.879", "C3–Al1 1.964 → 1.995", "C1–Al1 1.960 → 1.989"], "columns": "atom | place at x = 0, in Å from the defect's middle | move to x = 1, in Å | moments at x = 0 and 1, in μB | Bader charges likewise", "nearest_atoms": ["B1 | 0.00 -1.00 -0.36 | 0.00 0.07 0.03 | 0.34 0.00 | -2.56 -2.98", "Al1 | 0.00 1.00 0.36 | 0.00 -0.04 -0.01 | 0.15 0.00 | 2.31 2.32", "Si1 | -1.60 -1.75 0.36 | 0.05 0.00 -0.03 | 0.05 0.00 | 2.72 2.69", "Si2 | 1.60 -1.75 0.36 | -0.05 0.00 -0.03 | 0.05 0.00 | 2.72 2.69", "Si3 | 0.00 -0.83 -2.26 | 0.00 -0.03 0.06 | 0.05 0.00 | 2.73 2.70", "C1 | 1.62 1.85 -0.34 | 0.00 0.03 0.01 | 0.03 0.00 | -2.90 -2.92", "C2 | -1.62 1.84 -0.34 | 0.00 0.03 0.01 | 0.03 0.00 | -2.90 -2.92", "C3 | 0.00 0.92 2.32 | 0.00 0.03 0.02 | 0.03 0.00 | -2.90 -2.92"]}, "curves_in_HSE06": {"columns": "x | Q in u½Å | the cell's energy in eV above its own minimum, of Al_Si–B_C(-1) | of Al_Si–B_C(-2). Brackets mark a point that the curve leaves out, as one charge's electrons are changing their state there or before it, and a dash one that wasn't obtained.", "points": ["-2.89 | -2.40 | 2.586 | 4.606", "-2.09 | -1.74 | 1.391 | 3.077", "-1.35 | -1.12 | 0.593 | 1.860", "-0.64 | -0.53 | 0.137 | 0.944", "0.00 | 0.00 | 0.000 | 0.361", "0.25 | 0.21 | 0.021 | 0.206", "0.50 | 0.42 | 0.085 | 0.093", "0.75 | 0.62 | 0.192 | 0.023", "1.00 | 0.83 | 0.342 | 0.000", "1.61 | 1.34 | 0.899 | 0.147", "2.23 | 1.85 | 1.732 | 0.614", "2.83 | 2.35 | (2.763) | 1.416", "3.44 | 2.85 | – | 2.621"]}, "host_crystal": {"primitive_cell_Å": ["3.0779 0.0000 0.0000", "-1.5390 2.6655 0.0000", "0.0000 0.0000 10.0772"], "supercell_matrix": [[0, 4, 0], [2, -1, -1], [-5, -2, 0]], "nearest_image_Å": 12.3, "means_over_directions_in_r²SCAN": {"optical_permittivity": 6.64, "static_permittivity": 10.0, "mean_longitudinal_optical_phonon_meV": 121}, "masses_of_one_band_and_valley_in_HSE06": {"electron": {"density_of_states": 0.35, "harmonic_mean": 0.34}, "hole": {"density_of_states": 1.6, "harmonic_mean": 0.68}}}, "notes_on_the_results": {"notes_with_values_in_HSE06_unless_they_name_another_method": ["This Al_Si–B_C(-2) lies 0.05 eV above the lowest that was found at that charge, which lies on the quasi-cubic site of C and the quasi-cubic site of Si. The level between the two charges' lowest states, which needs a change of site, is at 1.90 eV from the valence band's edge.", "In the search for starts this pair at -2 lay above its separated parts at every Fermi level, so there it isn't bound, and would last only while they can't move."]}, "run_times": ["HSE06 relaxation and search for lower electronic states in our DFT code, 3 runs (160 atoms): 21 to 34 s each on one H100.", "HSE06 in our DFT code: both charges' relaxations, the points of both curves, and the searches for lower electronic states (160 atoms): 177 s on one H100.", "HSE06 relaxation of the perfect supercell, and band edges in the primitive cell, in our DFT code (160 atoms): 12 s on one H200.", "HSE06 electron–phonon couplings with the band edges in our DFT code (160 atoms): 97 s on one H100.", "DD-r²SCAN in our DFT code: both charges' relaxations, the points of both curves, and the searches for lower electronic states (160 atoms): 238 s on one H100.", "DD-r²SCAN relaxation of the perfect supercell, and band edges in the primitive cell, in our DFT code (160 atoms): 15 s on one H100.", "HISS in our DFT code: both charges' relaxations, the points of both curves, and the searches for lower electronic states (160 atoms): 268 s on one H100.", "HISS relaxation of the perfect supercell, and band edges in the primitive cell, in our DFT code (160 atoms): 33 s on one H200.", "r²SCAN in our DFT code: both charges' relaxations, the points of both curves, and the searches for lower electronic states (160 atoms): 969 s on 32 vCPUs (Intel Xeon Platinum 8488C).", "r²SCAN relaxation of the perfect supercell, and band edges in the primitive cell, in our DFT code (160 atoms): 17 s on 32 vCPUs (AMD EPYC)."]}